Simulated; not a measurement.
{"formula": "Pd5Pt4Si4", "space_group": "I4/m", "property": "relaxed structure and formation energy", "method": {"name": "r²SCAN", "program": "our DFT code", "known_error": "On alloys and other crystals with few anions or none in our tests, it missed measured formation enthalpies by 0.05 eV per atom and volumes by 1.5% on average. Its competing phases and elements may have used any of our builds. Put on one zero, their energies agreed within 0.13 meV per atom in nine of ten, but about one magnetic run in fifty ended in another state."}, "notes": ["A learned potential took the relaxation's first steps, and DFT finished it. No distortion of lower symmetry was looked for, except any that an order of spins or orbitals brings, so the crystal may be unstable against one.", "The values with spin–orbit coupling rest on a further run, with no atom moved. All the others leave it out. In our tests on six compounds, our DFT code and VASP differed by 0.01 eV per atom on average in the coupling's effect on the formation energy.", "The hull is built from a list of measured and predicted phases of these elements, in the same method. Most of those were relaxed by a learned potential and then loosely by DFT, which in a few left the potential's cell as it was.", "In our tests the cohesive energies of 22 transition metals missed by 0.4 eV per atom on average, and a compound carries its elements' errors in proportion.", "The states at the Fermi level are averaged over about 0.1 eV.", "A label such as Pd1 counts that element's sites, in the structure's order.", "The formation energy is relative to fcc Pd (ferromagnetic in r²SCAN, unlike the real metal; the moments lower that metal by about 10 meV per Pd atom), fcc Pt and diamond Si.", "Our list of phases has no other structure of this formula, so none was compared."], "structure": {"cell": {"a": 9.91, "c": 3.825}, "sites": [["Pd", "2a", 0, 0, 0], ["Pd", "8h", 0.314, 0.3803, 0], ["Pt", "8h", 0.1131, 0.6021, 0], ["Si", "8h", 0.0757, 0.2411, 0]], "relaxed_in": "r²SCAN", "before_relaxation": {"source": "a calculated one from the Alexandria database", "space_group": "I4/m", "cell": {"a": 9.941, "c": 3.883}, "sites": [["Pd", "2a", 0, 0, 0], ["Pd", "8h", 0.3141, 0.3812, 0], ["Pt", "8h", 0.1124, 0.603, 0], ["Si", "8h", 0.079, 0.2413, 0]]}}, "values": {"formation_energy_eV_per_atom": -0.615, "energy_above_hull_meV_per_atom": 95, "cohesive_energy_eV_per_atom": 5.38, "band_gap_eV": 0.0, "states_at_fermi_level_per_eV_per_atom": 0.23, "unenhanced_sommerfeld_coefficient_mJ_per_K2_per_mol_of_atoms": 0.54, "density_g_per_cm3": 12.6, "volume_Å3_per_atom": 14.45, "magnetic_order": "none", "formation_energy_with_spin_orbit_eV_per_atom": -0.595, "band_gap_with_spin_orbit_eV": 0.0, "states_at_fermi_level_with_spin_orbit_per_eV_per_atom": 0.24, "dimensions_of_bonding": 3, "is_polar": false, "nearest_neighbours_Å": {"Pt–Si": 2.41, "Pd–Si": 2.5}, "neighbours": {"Pd1": "4 Si at 2.50 Å and 8 Pd at 2.91 Å [cuboctahedron]", "Pd2": "5 Si (2 at 2.51, 1 at 2.74 and 2 at 2.78 Å), 4 Pt (1 at 2.78, 2 at 2.84 and 1 at 2.97 Å) and 4 Pd (2 at 2.91 and 2 at 3.10 Å)", "Pt": "3 Si (2 at 2.41 and 1 at 2.43 Å), 4 Pd (1 at 2.78, 2 at 2.84 and 1 at 2.97 Å) and 5 Pt (4 at 2.87 and 1 at 3.02 Å)", "Si": "3 Pt (2 at 2.41 and 1 at 2.43 Å) and 6 Pd at 2.50 to 2.78 Å"}, "shortest_distances_of_other_pairs_Å": {"Si–Si": 3.54}, "lowest_mixture_of_other_formulas": [{"formula": "PdPtSi", "space_group": "Pnma", "share_of_atoms": 0.462, "formation_energy_eV_per_atom": -0.748, "structure_is_by_analogy": true}, {"formula": "Pd3Si", "space_group": "Pnma", "share_of_atoms": 0.308, "formation_energy_eV_per_atom": -0.608, "structure_is_from": "the Materials Project"}, {"formula": "Pt2Si", "space_group": "I4/mmm", "share_of_atoms": 0.231, "formation_energy_eV_per_atom": -0.769, "structure_is_from": "the Materials Project"}], "energy_above_that_mixture_meV_per_atom": 95}, "notes_on_the_results": {"notes": ["No lower state came from starting with parallel spins.", "Its electrons could fill whole bands, but these overlap the next by at least 1.34 eV."]}, "run_times": {"relaxation_and_ground_state": ["The learned potential PET-MAD, first guess at the structure, which DFT may not use (13 atoms): 17 s on 4 vCPUs (AMD EPYC).", "Our DFT code, r²SCAN single point, 4 runs (13 atoms): from 12 s (180 k-points, light settings) to 22 s (180 k-points, spin-polarised, light settings) on 4 vCPUs (Intel Xeon), summing to 72 s.", "Our DFT code, r²SCAN single point (13 atoms, 648 k-points): 17 s on 16 vCPUs (Intel Xeon).", "Our DFT code, r²SCAN relaxation (13 atoms, 192 k-points, 6 steps): 15 s on 16 vCPUs (Intel Xeon).", "Our DFT code, r²SCAN single point with band energies (13 atoms, 320 k-points, bands at 195 k-points): 10 s on 16 vCPUs (AMD EPYC).", "Our DFT code, r²SCAN single point with density of states (13 atoms, 162 k-points, 1,296-point k-mesh for the density of states): 27 s on 16 vCPUs (Intel Xeon).", "Our DFT code, r²SCAN+SOC single point with density of states (13 atoms, 162 k-points, 1,296-point k-mesh for the density of states): 67 s on 16 vCPUs (Intel Xeon).", "Together these used 42 vCPU-minutes."]}}